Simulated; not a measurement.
{"material": "amorphous SiO₂/largely crystalline HfO₂ with an oxide layer of 75% Sn and 25% Na", "family": "dipole layers between amorphous silica and largely crystalline hafnia", "design": {"dopant": "Na", "codopant": "Sn", "share": 75}, "added_cations_1e14_per_cm2": {"Na": 1.81, "Sn": 5.44}, "method": "Learned potentials made this structure. NEP89 quenched the two films, and PET-MAD relaxed them, and then, with every mass set to 25 u, melted the middle of the stack at 5000 K, held it at 3200 K for 4.5 ps, cooled it to 1400 K in 9 ps and then to 100 K, and relaxed it. r²SCAN at 500 eV (PAW, Γ point, dipole correction) then relaxed it for up to 12 steps, towards 0.12 eV/Å. Atoms tagged 0 stayed where the potentials put them, and those tagged 2 moved as one body. The undoped stacks' and crystalline oxides' values were calculated beforehand in the DFT code, with the same PAW files. A threshold shift is the vacuum step of a blank, which is the same stack with a layer of HfO₂, less this stack's.", "check_against_measurements": "This method missed its check: for six elements, differences between mean shifts were 0.32 V off, where 0.25 was allowed and predicting no change gives 0.44. That supports a large change's direction, and not its size. The other quantities are unchecked. No measured shift was compared for Na. No measured shift was compared for Sn.", "limits": "There is no silicon channel, gate metal or fixed charge, and the layer was put at the interface by hand. The potentials have no explicit long-range electrostatics. PET-MAD's energies favour large dipoles more than r²SCAN's do, so it probably exaggerates differences between layers. The slab's free faces can set its gap. The melt's height is fixed by an assumed volume for each oxide, which the added thickness mostly repeats.", "note": "This is one small glass. Its step scatters from glass to glass by 0.6 to 1.2 V, depending on the layer, so only the mean of many is a prediction. A state's shares are as the DFT code divides it among the atoms, and another division would give other shares.", "zero_of_the_shifts": "The blank only adds HfO₂ to HfO₂, which should shift nothing, yet its vacuum step lies 0.26 ± 0.05 V from that of the stack with no layer, for an unknown cause. So the zero of these shifts is unsure by about that much, and those from the blank were mostly more negative than the measured ones.", "threshold_shift_of_all_cells_V": {"mean": -0.454, "standard_error": 0.077, "cells": 123, "mean_from_the_stack_with_no_layer": -0.196}, "r2SCAN": {"vacuum_step_hafnia_less_silica_eV": -0.142, "slab_gap_eV": 2.357, "highest_filled_state_shares": {"O": 0.96, "Si": 0.0, "Hf": 0.04, "Sn": 0.0, "Na": 0.0}, "lowest_empty_state_shares": {"O": 0.54, "Si": 0.02, "Hf": 0.11, "Sn": 0.32, "Na": 0.0}, "threshold_shift_V": -1.153, "largest_force_left_eV_per_angstrom": 0.029, "dopants": {"Na": {"effective_coordination_number": 3.23, "oxygen_bond_angstrom": 2.322, "share_of_its_oxygens_on_Si": 0.88, "share_of_its_oxygens_on_Hf": 0.0}, "Sn": {"effective_coordination_number": 4.93, "oxygen_bond_angstrom": 2.026, "share_of_its_oxygens_on_Si": 0.32, "share_of_its_oxygens_on_Hf": 0.6}}, "Si_O_Si_bridges": 43, "oxygens_on_one_Si": 10, "O_O_bonds": 0}, "structure_from_the_learned_potentials": {"cell_angstrom": [10.5, 10.5, 29.0], "elements": "O O Si O O O O Si O O O Si O O O Si O Si Si O O O O O O O Si O Si Si O O O Si O O Si O Si O Si O O O O Si O O Si O Si O O O O Si O O Si O O Si Si O O Si Si O Si Si O O O O Hf O O O O O O O O O Hf Hf O Hf Hf O O Hf O Hf O O O Hf O Hf Hf O O O O O O Hf Hf O O O Hf Hf O O Hf O Hf O O Hf O O O Hf O O O O Hf Hf O Hf O O O Hf O O O O Hf Hf O Sn O O Sn O O O Sn O O O O O O Sn Sn O Sn Na Na", "tags": "100010011000011001001011001001101010111110011001111100111000010011110011221211122212221211122112112121212221221112121211222212211112221121112121111111111111111111111", "positions_angstrom": [[6.356, 8.43, 9.966], [10.329, 9.98, 5.488], [3.38, 1.358, 6.191], [6.757, 5.049, 8.385], [0.544, 9.199, 10.053], [6.169, 8.656, 5.688], [4.841, 9.188, 7.87], [3.366, 8.939, 11.694], [1.266, 1.689, 18.168], [3.032, 5.545, 5.263], [8.821, 7.913, 5.564], [7.364, 7.682, 6.231], [7.902, 3.769, 6.416], [8.783, 7.191, 10.152], [3.465, 1.868, 10.388], [0.332, 0.782, 6.306], [10.494, 8.426, 7.596], [4.489, 1.973, 9.1], [10.331, 9.633, 8.686], [9.469, 2.91, 8.412], [9.008, 4.595, 10.369], [4.723, 3.605, 9.012], [5.64, 5.742, 13.634], [5.821, 1.194, 9.252], [10.488, 4.592, 6.708], [1.016, 7.548, 5.297], [10.136, 3.664, 9.725], [3.54, 8.05, 5.925], [9.413, 3.357, 6.852], [6.48, 5.146, 12.408], [7.227, 1.31, 13.967], [0.295, 0.471, 7.91], [8.284, 7.119, 17.574], [10.304, 8.426, 5.966], [4.413, 8.06, 12.485], [1.853, 0.997, 5.871], [0.431, 9.212, 11.687], [6.494, 7.011, 19.572], [3.517, 1.549, 11.952], [4.853, 1.979, 12.735], [0.595, 1.872, 12.172], [9.912, 2.078, 5.984], [6.963, 6.157, 5.928], [0.162, 2.529, 10.733], [0.874, 4.631, 9.209], [3.625, 4.202, 6.029], [1.872, 6.428, 7.428], [1.82, 8.44, 12.056], [7.846, 8.247, 9.338], [3.66, 8.68, 10.112], [5.435, 5.034, 9.354], [9.667, 8.543, 12.477], [3.558, 1.579, 7.798], [3.666, 2.724, 5.34], [6.875, 3.616, 12.785], [4.915, 8.186, 9.194], [3.396, 10.459, 12.169], [4.324, 0.111, 5.724], [2.386, 6.914, 5.945], [5.187, 4.408, 6.396], [7.48, 7.823, 7.831], [9.33, 8.344, 14.125], [4.714, 9.126, 6.269], [2.556, 3.998, 7.252], [7.793, 7.997, 14.57], [9.087, 5.984, 11.252], [6.111, 2.472, 13.645], [2.133, 2.226, 12.556], [6.7, 4.818, 6.774], [1.29, 4.928, 7.664], [0.029, 5.913, 11.996], [8.726, 9.656, 9.157], [6.378, 5.769, 23.673], [1.128, 8.523, 21.912], [1.29, 2.824, 16.364], [1.12, 5.795, 21.721], [8.035, 4.517, 18.242], [5.721, 8.908, 17.646], [9.866, 4.288, 20.077], [4.632, 8.525, 21.9], [4.631, 0.55, 21.715], [6.379, 0.519, 23.668], [2.884, 3.511, 20.056], [2.876, 5.77, 23.667], [9.881, 9.643, 22.21], [8.127, 1.806, 23.305], [5.662, 6.071, 16.667], [8.127, 7.055, 23.302], [0.964, 3.008, 19.615], [5.266, 3.505, 18.072], [4.184, 6.152, 18.89], [4.628, 1.808, 23.299], [4.627, 3.274, 21.91], [6.524, 0.367, 18.361], [2.975, 1.162, 16.026], [9.878, 8.208, 23.737], [0.7, 9.503, 17.831], [8.114, 2.911, 19.612], [6.376, 8.21, 23.724], [4.654, 8.118, 19.391], [4.628, 7.06, 23.294], [3.33, 8.261, 17.65], [6.376, 2.96, 23.734], [6.31, 4.13, 20.157], [1.124, 3.271, 21.909], [9.875, 5.766, 23.673], [8.134, 8.52, 21.912], [9.926, 0.503, 18.209], [9.873, 4.39, 22.202], [9.875, 2.958, 23.73], [6.326, 9.465, 20.008], [9.9, 9.549, 20.029], [8.142, 8.271, 19.459], [2.875, 4.391, 22.202], [8.229, 9.715, 18.047], [2.882, 8.21, 23.724], [2.923, 6.056, 17.3], [9.882, 0.518, 23.682], [4.498, 2.401, 16.556], [2.882, 8.902, 20.102], [2.876, 2.959, 23.729], [2.881, 9.642, 22.199], [8.134, 0.544, 21.724], [4.629, 5.795, 21.717], [9.832, 1.777, 19.831], [1.126, 1.806, 23.302], [2.883, 0.518, 23.666], [5.488, 3.04, 15.014], [4.899, 8.387, 15.218], [6.537, 1.652, 19.978], [4.729, 2.576, 19.832], [6.378, 4.391, 22.204], [8.125, 3.267, 21.91], [1.125, 7.057, 23.301], [4.412, 1.065, 18.534], [9.798, 7.111, 19.702], [8.126, 5.794, 21.721], [1.032, 8.372, 19.337], [2.993, 3.962, 16.782], [8.056, 1.69, 17.983], [1.124, 0.548, 21.721], [0.442, 4.036, 17.827], [6.385, 9.643, 22.199], [4.102, 9.75, 16.484], [1.193, 6.558, 18.152], [9.751, 5.625, 18.375], [5.759, 5.143, 10.939], [10.089, 1.569, 16.214], [6.758, 7.664, 16.222], [0.778, 4.179, 14.987], [10.33, 7.186, 14.661], [7.867, 5.983, 12.297], [4.08, 6.848, 13.975], [4.698, 6.522, 9.0], [10.032, 2.307, 13.292], [9.649, 9.815, 14.727], [5.637, 0.609, 16.438], [2.665, 6.583, 15.384], [0.442, 0.27, 12.055], [0.998, 5.793, 13.892], [6.142, 5.336, 18.498], [2.691, 5.807, 12.895], [9.073, 1.166, 14.577], [2.067, 6.172, 10.757], [7.863, 1.331, 9.431]]}, "structure_after_r2SCAN": {"cell_angstrom": [10.5, 10.5, 29.0], "elements": "O O Si O O O O Si O O O Si O O O Si O Si Si O O O O O O O Si O Si Si O O O Si O O Si O Si O Si O O O O Si O O Si O Si O O O O Si O O Si O O Si Si O O Si Si O Si Si O O O O Hf O O O O O O O O O Hf Hf O Hf Hf O O Hf O Hf O O O Hf O Hf Hf O O O O O O Hf Hf O O O Hf Hf O O Hf O Hf O O Hf O O O Hf O O O O Hf Hf O Hf O O O Hf O O O O Hf Hf O Sn O O Sn O O O Sn O O O O O O Sn Sn O Sn Na Na", "tags": "100010011000011001001011001001101010111110011001111100111000010011110011221211122212221211122112112121212221221112121211222212211112221121112121111111111111111111111", "positions_angstrom": [[6.348, 8.448, 9.958], [10.329, 9.98, 5.488], [3.38, 1.358, 6.191], [6.757, 5.049, 8.385], [0.58, 9.194, 10.023], [6.169, 8.656, 5.688], [4.841, 9.188, 7.87], [3.391, 8.995, 11.649], [1.182, 1.983, 18.009], [3.032, 5.545, 5.263], [8.821, 7.913, 5.564], [7.364, 7.682, 6.231], [7.902, 3.769, 6.416], [8.792, 7.21, 10.076], [3.441, 1.859, 10.344], [0.332, 0.782, 6.306], [10.494, 8.426, 7.596], [4.493, 1.974, 9.089], [10.331, 9.633, 8.686], [9.469, 2.91, 8.412], [9.016, 4.612, 10.362], [4.723, 3.605, 9.012], [5.673, 5.821, 13.571], [5.826, 1.196, 9.243], [10.488, 4.592, 6.708], [1.016, 7.548, 5.297], [10.142, 3.688, 9.708], [3.54, 8.05, 5.925], [9.413, 3.357, 6.852], [6.524, 5.225, 12.359], [7.191, 1.388, 13.873], [0.295, 0.471, 7.91], [8.198, 7.418, 17.347], [10.304, 8.426, 5.966], [4.467, 8.079, 12.348], [1.853, 0.997, 5.871], [0.464, 9.27, 11.649], [6.39, 7.302, 19.31], [3.53, 1.593, 11.915], [4.878, 2.082, 12.627], [0.632, 1.922, 12.12], [9.912, 2.078, 5.984], [6.963, 6.157, 5.928], [0.222, 2.558, 10.673], [0.87, 4.665, 9.2], [3.625, 4.202, 6.029], [1.872, 6.428, 7.428], [1.851, 8.512, 12.061], [7.835, 8.277, 9.325], [3.626, 8.719, 10.058], [5.429, 5.043, 9.341], [9.649, 8.656, 12.376], [3.558, 1.579, 7.798], [3.666, 2.724, 5.34], [6.93, 3.694, 12.704], [4.908, 8.197, 9.189], [3.463, 10.501, 12.162], [4.324, 0.111, 5.724], [2.386, 6.914, 5.945], [5.187, 4.408, 6.396], [7.48, 7.823, 7.831], [9.302, 8.48, 14.019], [4.714, 9.126, 6.269], [2.556, 3.998, 7.252], [7.744, 8.191, 14.407], [9.112, 6.036, 11.188], [6.114, 2.582, 13.555], [2.162, 2.271, 12.534], [6.7, 4.818, 6.774], [1.29, 4.928, 7.664], [0.076, 6.049, 11.866], [8.727, 9.68, 9.155], [6.26, 6.138, 23.428], [1.009, 8.892, 21.668], [1.207, 3.059, 16.177], [1.001, 6.164, 21.476], [7.919, 4.817, 18.01], [5.616, 9.184, 17.431], [9.753, 4.636, 19.833], [4.513, 8.894, 21.656], [4.512, 0.919, 21.471], [6.26, 0.888, 23.424], [2.776, 3.853, 19.808], [2.757, 6.139, 23.422], [9.762, 10.012, 21.965], [8.008, 2.175, 23.061], [5.556, 6.347, 16.428], [8.008, 7.424, 23.058], [0.852, 3.341, 19.405], [5.151, 3.788, 17.851], [4.083, 6.428, 18.68], [4.509, 2.177, 23.055], [4.508, 3.642, 21.666], [6.419, 0.662, 18.135], [2.862, 1.397, 15.808], [9.759, 8.577, 23.493], [0.62, 9.784, 17.654], [7.995, 3.212, 19.382], [6.257, 8.579, 23.48], [4.548, 8.403, 19.182], [4.509, 7.429, 23.05], [3.25, 8.5, 17.414], [6.257, 3.329, 23.489], [6.188, 4.445, 19.922], [1.005, 3.64, 21.665], [9.756, 6.135, 23.428], [8.015, 8.889, 21.668], [9.841, 0.778, 18.063], [9.754, 4.759, 21.958], [9.756, 3.327, 23.486], [6.204, 9.772, 19.776], [9.789, 9.878, 19.81], [8.019, 8.568, 19.262], [2.756, 4.76, 21.958], [8.124, 9.998, 17.838], [2.763, 8.578, 23.479], [2.809, 6.332, 17.128], [9.763, 0.886, 23.437], [4.376, 2.644, 16.379], [2.776, 9.219, 19.86], [2.757, 3.328, 23.485], [2.762, 10.011, 21.954], [8.015, 0.913, 21.48], [4.51, 6.164, 21.473], [9.716, 2.119, 19.625], [1.008, 2.175, 23.057], [2.764, 0.887, 23.422], [5.47, 3.222, 14.873], [4.834, 8.605, 14.999], [6.418, 1.966, 19.737], [4.607, 2.872, 19.628], [6.259, 4.76, 21.96], [8.006, 3.635, 21.665], [1.006, 7.426, 23.057], [4.307, 1.376, 18.298], [9.668, 7.418, 19.471], [8.007, 6.163, 21.476], [0.916, 8.66, 19.163], [2.893, 4.214, 16.556], [7.958, 1.974, 17.77], [1.005, 0.917, 21.476], [0.327, 4.332, 17.582], [6.266, 10.012, 21.954], [3.997, 9.991, 16.232], [1.098, 6.845, 17.987], [9.633, 5.924, 18.144], [5.779, 5.201, 10.906], [10.017, 1.78, 16.068], [6.668, 7.942, 16.042], [0.705, 4.33, 14.736], [10.289, 7.309, 14.538], [7.906, 6.064, 12.244], [4.106, 6.922, 13.871], [4.687, 6.536, 8.978], [10.009, 2.36, 13.169], [9.661, 9.945, 14.615], [5.516, 0.847, 16.221], [2.582, 6.811, 15.185], [0.514, 0.328, 11.974], [1.023, 5.976, 13.747], [6.022, 5.61, 18.258], [2.734, 5.877, 12.774], [9.033, 1.274, 14.469], [2.114, 6.312, 10.632], [7.867, 1.336, 9.54]]}, "run_times": ["melt and quench of 2 cells with the learned potential PET-MAD, 64 runs (165 atoms): 2,116 to 9,102 s each on 4 vCPUs (AMD EPYC, Intel Xeon).", "r²SCAN relaxation, 128 runs (165 atoms): 138 to 1,027 s each on 16 vCPUs (AMD EPYC, Intel Xeon).", "HSE06 single point, 4 runs (165 atoms): 750 to 912 s each on 16 vCPUs (Intel Xeon)."]}